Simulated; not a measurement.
{"formula": "KClO3", "space_group": "Pnma", "property": "electronic permittivity and Born charges", "method": {"name": "HSE06 perturbation theory, with the ions held, on the structure from r²SCAN", "program": "dft", "known_error": "In our tests of HSE06 on 19 crystals without moments, the electronic permittivity was typically 2% from the measured one, and at worst 35% too low."}, "notes": ["The indices and the reflectance, at normal incidence, hold well below the gap and above the vibrations, and the polarisability is by Clausius and Mossotti's relation. A single permittivity is a mean over directions, and the single index and the reflectance follow from the mean electronic permittivity. The principal indices are listed lowest first, and the birefringence is their spread.", "Tensors have x along a and y in the plane of a and b, and a Born tensor is that of the atom at its site's listed position, with a row for each direction of the field. An element's sites are numbered in the structure's order.", "The structure's stability wasn't tested in HSE06.", "The remaining notes are on the crystal's structure and ground state.", "The gap in r²SCAN is typically 20 to 30% too narrow, by our tests."], "values": {"electronic_permittivity": 2.19, "refractive_index": 1.48, "principal_refractive_indices": [1.443, 1.475, 1.518], "birefringence": 0.076, "reflectance_below_the_gap": 0.037, "electronic_polarisability_Å3_per_formula_unit": 5.77, "electronic_permittivity_tensor": [[2.08, 0, 0], [0, 2.31, 0], [0, 0, 2.18]], "born_charges_e": [{"site": "K", "mean": 1.21, "tensor": [[1.19, 0, 0.04], [0, 1.22, 0], [-0.04, 0, 1.2]]}, {"site": "Cl", "mean": 2.18, "tensor": [[1.61, 0, -0.8], [0, 2.83, 0], [-0.67, 0, 2.09]]}, {"site": "O1", "mean": -1.11, "tensor": [[-0.77, 0, 0.7], [0, -0.77, 0], [0.17, 0, -1.79]]}, {"site": "O2", "mean": -1.14, "tensor": [[-1.02, 0.34, -0.07], [0.73, -1.64, 0.08], [-0.25, 0.29, -0.75]]}]}, "measured": ["Measured on KClO3 (monoclinic, P21/m): refractive index 1.409 (at 589 nm, lower of two listed indices).", "Measured on KClO3 (P21/m): size of the birefringence 0.115 (at 589 nm)."], "structure": {"cell": {"a": 13.143, "b": 5.571, "c": 4.654}, "sites": [["K", "4c", 0.1447, 0.25, 0.0177], ["Cl", "4c", 0.4129, 0.25, 0.9738], ["O", "4c", 0.4409, 0.25, 0.6631], ["O", "8d", 0.1527, 0.5351, 0.5212]], "relaxed_in": "r²SCAN", "starting_structure": "a calculated one from the Materials Project"}, "ground_state": {"method": "r²SCAN", "program": "dft", "energy_above_hull_meV_per_atom": 105, "magnetic_order": "none"}, "run_times": {"this_property": ["HSE06 single point (20 atoms, 8 k-points): 21 s on 16 vCPUs (Intel Xeon).", "HSE06 DFPT permittivity and Born charges with their ground state (20 atoms, 8 k-points, further k-points of its own for the field's response): 93 s on 16 vCPUs (Intel Xeon).", "Together these used 30 vCPU-minutes."]}}